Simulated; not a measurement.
{"material": "amorphous SiO₂/largely crystalline HfO₂ with an oxide layer of 50% Ac and 50% P", "family": "dipole layers between amorphous silica and largely crystalline hafnia", "design": {"dopant": "P", "codopant": "Ac", "share": 50}, "added_cations_1e14_per_cm2": {"Ac": 3.63, "P": 3.63}, "method": "Learned potentials made this structure. NEP89 quenched the two films, and PET-MAD relaxed them, and then, with every mass set to 25 u, melted the middle of the stack at 5000 K, held it at 3200 K for 4.5 ps, cooled it to 1400 K in 9 ps and then to 100 K, and relaxed it. r²SCAN at 500 eV (PAW, Γ point, dipole correction) then relaxed it for up to 12 steps, towards 0.12 eV/Å. Atoms tagged 0 stayed where the potentials put them, and those tagged 2 moved as one body. The undoped stacks' and crystalline oxides' values were calculated beforehand in the DFT code, with the same PAW files. A threshold shift is the vacuum step of a blank, which is the same stack with a layer of HfO₂, less this stack's. In trials with P alone, no chain of bonds joined the silica to the hafnia in 3 of 16 cells. The shift of such a cell is that of two separate faces with the oxide between them, and not of a bonded gate stack.", "check_against_measurements": "This method missed its check: for six elements, differences between mean shifts were 0.32 V off, where 0.25 was allowed and predicting no change gives 0.44. That supports a large change's direction, and not its size. The other quantities are unchecked. No measured shift was compared for Ac. No measured shift was compared for P.", "limits": "There is no silicon channel, gate metal or fixed charge, and the layer was put at the interface by hand. The potentials have no explicit long-range electrostatics. PET-MAD's energies favour large dipoles more than r²SCAN's do, so it probably exaggerates differences between layers. The slab's free faces can set its gap. The melt's height is fixed by an assumed volume for each oxide, which the added thickness mostly repeats.", "note": "This is one small glass. Its step scatters from glass to glass by 0.6 to 1.2 V, depending on the layer, so only the mean of many is a prediction. A state's shares are as the DFT code divides it among the atoms, and another division would give other shares.", "zero_of_the_shifts": "The blank only adds HfO₂ to HfO₂, which should shift nothing, yet its vacuum step lies 0.26 ± 0.05 V from that of the stack with no layer, for an unknown cause. So the zero of these shifts is unsure by about that much, and those from the blank were mostly more negative than the measured ones.", "threshold_shift_of_all_cells_V": {"mean": -0.328, "standard_error": 0.091, "cells": 127, "mean_from_the_stack_with_no_layer": -0.067}, "r2SCAN": {"vacuum_step_hafnia_less_silica_eV": -1.552, "slab_gap_eV": 4.199, "highest_filled_state_shares": {"O": 0.95, "Si": 0.03, "Hf": 0.0, "P": 0.0, "Ac": 0.02}, "lowest_empty_state_shares": {"O": 0.4, "Si": 0.0, "Hf": 0.6, "P": 0.0, "Ac": 0.0}, "threshold_shift_V": -0.041, "largest_force_left_eV_per_angstrom": 0.067, "dopants": {"Ac": {"effective_coordination_number": 5.33, "oxygen_bond_angstrom": 2.499, "share_of_its_oxygens_on_Si": 0.3, "share_of_its_oxygens_on_Hf": 0.45}, "P": {"effective_coordination_number": 3.87, "oxygen_bond_angstrom": 1.54, "share_of_its_oxygens_on_Si": 0.07, "share_of_its_oxygens_on_Hf": 0.47}}, "Si_O_Si_bridges": 44, "oxygens_on_one_Si": 8, "O_O_bonds": 0}, "structure_from_the_learned_potentials": {"cell_angstrom": [10.5, 10.5, 30.0], "elements": "O O O Si O O Si O O Si Si Si O O Si Si O Si O Si O Si Si Si O O Si O Si O O O Si Si O O Si O O Si O O Si O O O O O O O O O O Si O Si Si O O Si O O O O O O O O Si O O O O O O O Hf Hf Hf Hf Hf Hf O Hf O Hf O O O O Hf O Hf O O O Hf O O Hf O O O O O O Hf Hf O O O O Hf Hf O O O O O O O O O O Hf O O O O O Hf Hf Hf Hf O Hf O Hf O O O O O Hf O O P P Ac O O O O Ac O O O O P O P O Ac O O Ac O O", "tags": "100100001000001110111101111100100010100001000010111100110001100001110101211222212111111212221122221122111111212121212111212221212211222212121221111111111111111111111111", "positions_angstrom": [[6.645, 10.281, 17.578], [1.394, 6.51, 7.412], [8.62, 4.161, 5.154], [0.651, 6.501, 10.888], [8.257, 10.079, 8.694], [5.277, 7.773, 5.626], [3.845, 8.242, 6.194], [9.301, 0.424, 6.593], [5.033, 8.322, 10.157], [4.896, 7.31, 8.905], [1.675, 0.043, 8.78], [8.517, 4.153, 8.282], [9.757, 8.275, 7.326], [2.667, 0.768, 7.743], [8.422, 10.223, 10.348], [6.878, 2.389, 11.104], [2.716, 2.051, 12.204], [6.628, 7.547, 6.48], [4.305, 5.916, 9.469], [4.019, 2.557, 11.445], [4.053, 2.02, 9.894], [7.592, 7.93, 12.278], [4.367, 3.67, 6.197], [4.674, 8.148, 11.745], [9.819, 0.204, 10.967], [10.031, 5.486, 11.581], [8.451, 5.103, 11.226], [1.162, 7.873, 11.631], [2.022, 5.938, 6.029], [6.277, 7.185, 8.047], [8.562, 8.297, 13.507], [3.202, 4.806, 6.063], [3.911, 0.792, 6.732], [8.727, 9.536, 7.244], [6.456, 2.8, 9.575], [3.847, 7.892, 7.798], [1.919, 9.338, 11.745], [3.892, 2.138, 5.774], [4.679, 3.568, 7.786], [0.535, 7.675, 8.132], [0.061, 2.708, 6.323], [7.987, 3.537, 11.674], [7.195, 4.681, 5.825], [7.486, 8.92, 6.412], [1.434, 8.998, 8.376], [0.747, 5.16, 5.312], [7.592, 6.304, 11.878], [3.81, 9.864, 5.952], [0.008, 7.023, 9.512], [5.549, 2.29, 12.057], [7.422, 0.883, 10.971], [0.535, 7.181, 16.244], [7.202, 4.192, 7.363], [10.064, 4.243, 5.974], [8.006, 8.762, 10.94], [3.566, 5.578, 10.877], [5.148, 2.332, 8.715], [7.341, 6.294, 5.764], [0.371, 0.977, 8.579], [2.12, 7.273, 16.218], [1.947, 10.354, 10.413], [2.702, 7.331, 5.44], [9.688, 4.899, 7.425], [8.979, 2.593, 8.399], [5.714, 4.137, 5.347], [1.951, 5.56, 10.702], [4.02, 4.17, 11.413], [8.317, 5.0, 9.627], [9.943, 1.676, 7.447], [6.025, 8.311, 12.596], [5.21, 1.019, 7.728], [3.487, 9.173, 12.134], [10.008, 0.85, 24.845], [9.957, 9.316, 21.009], [0.968, 6.705, 19.671], [1.259, 3.244, 22.83], [3.012, 4.661, 23.311], [1.259, 1.998, 24.417], [8.265, 7.243, 24.421], [6.358, 0.726, 19.629], [6.511, 4.662, 23.31], [8.356, 2.972, 20.73], [4.637, 4.1, 16.02], [6.736, 5.668, 19.576], [10.058, 1.698, 20.878], [2.755, 5.642, 19.446], [6.548, 4.438, 21.186], [8.27, 8.492, 22.838], [4.721, 10.001, 19.527], [1.261, 5.771, 23.03], [10.012, 9.907, 23.323], [1.262, 8.493, 22.837], [1.209, 2.992, 20.662], [6.393, 7.089, 21.091], [10.015, 8.539, 24.8], [3.01, 8.541, 24.793], [8.26, 1.996, 24.415], [3.009, 3.294, 24.786], [4.385, 10.478, 15.217], [4.548, 5.987, 16.137], [10.01, 3.292, 24.791], [4.76, 0.523, 23.027], [6.41, 8.098, 18.89], [6.268, 6.621, 15.102], [6.687, 9.714, 21.13], [6.413, 1.997, 21.107], [4.878, 8.453, 20.774], [1.362, 8.321, 20.707], [4.762, 5.775, 23.022], [4.617, 8.402, 16.705], [6.508, 3.292, 24.781], [2.955, 4.45, 21.17], [3.008, 9.909, 23.32], [10.069, 0.422, 19.23], [3.015, 6.098, 24.839], [3.442, 0.168, 17.412], [8.262, 0.519, 23.031], [1.283, 9.582, 19.158], [1.2, 1.588, 19.043], [10.016, 4.231, 21.121], [3.01, 0.853, 24.842], [3.3, 7.28, 20.521], [1.258, 0.521, 23.032], [4.758, 3.249, 22.827], [6.51, 9.91, 23.319], [8.596, 5.906, 16.012], [6.512, 6.099, 24.838], [1.472, 4.17, 19.02], [8.266, 3.244, 22.829], [8.263, 5.772, 23.027], [2.87, 0.398, 19.397], [4.757, 3.266, 20.651], [4.759, 1.999, 24.411], [4.763, 7.245, 24.417], [10.011, 6.097, 24.843], [10.012, 4.658, 23.315], [3.128, 1.955, 20.691], [1.262, 7.244, 24.422], [9.99, 1.297, 14.714], [6.513, 8.541, 24.791], [2.926, 9.688, 21.194], [4.761, 8.497, 22.835], [6.508, 0.852, 24.84], [8.143, 8.236, 20.73], [8.539, 9.223, 18.787], [6.466, 5.99, 17.404], [7.294, 6.572, 16.218], [3.794, 9.612, 16.308], [5.494, 1.96, 16.342], [9.799, 0.54, 17.053], [8.558, 6.644, 19.643], [10.001, 3.063, 16.634], [4.744, 4.938, 19.308], [10.185, 9.185, 14.874], [5.137, 2.134, 18.839], [7.876, 1.844, 15.974], [7.675, 8.131, 16.655], [2.889, 6.487, 17.496], [9.408, 1.772, 16.115], [2.998, 6.586, 15.04], [7.25, 8.951, 17.941], [7.995, 4.132, 19.084], [9.987, 5.218, 18.049], [2.341, 8.948, 16.006], [8.224, 1.388, 19.274], [0.421, 1.709, 12.3], [4.038, 6.673, 11.962], [1.141, 10.042, 12.997]]}, "structure_after_r2SCAN": {"cell_angstrom": [10.5, 10.5, 30.0], "elements": "O O O Si O O Si O O Si Si Si O O Si Si O Si O Si O Si Si Si O O Si O Si O O O Si Si O O Si O O Si O O Si O O O O O O O O O O Si O Si Si O O Si O O O O O O O O Si O O O O O O O Hf Hf Hf Hf Hf Hf O Hf O Hf O O O O Hf O Hf O O O Hf O O Hf O O O O O O Hf Hf O O O O Hf Hf O O O O O O O O O O Hf O O O O O Hf Hf Hf Hf O Hf O Hf O O O O O Hf O O P P Ac O O O O Ac O O O O P O P O Ac O O Ac O O", "tags": "100100001000001110111101111100100010100001000010111100110001100001110101211222212111111212221122221122111111212121212111212221212211222212121221111111111111111111111111", "positions_angstrom": [[6.571, 9.934, 16.878], [1.394, 6.51, 7.412], [8.62, 4.161, 5.154], [0.663, 6.499, 10.896], [8.257, 10.079, 8.694], [5.277, 7.773, 5.626], [3.845, 8.242, 6.194], [9.301, 0.424, 6.593], [5.047, 8.34, 10.123], [4.896, 7.31, 8.905], [1.675, 0.043, 8.78], [8.517, 4.153, 8.282], [9.757, 8.275, 7.326], [2.667, 0.768, 7.743], [8.445, 10.141, 10.33], [6.933, 2.348, 11.087], [2.812, 2.056, 12.27], [6.628, 7.547, 6.48], [4.295, 5.919, 9.454], [4.067, 2.555, 11.457], [4.059, 2.037, 9.896], [7.545, 7.858, 12.168], [4.367, 3.67, 6.197], [4.691, 8.159, 11.705], [9.893, -0.03, 10.884], [10.016, 5.51, 11.581], [8.449, 5.086, 11.213], [1.166, 7.878, 11.627], [2.022, 5.938, 6.029], [6.277, 7.185, 8.047], [8.569, 8.129, 13.345], [3.202, 4.806, 6.063], [3.911, 0.792, 6.732], [8.727, 9.536, 7.244], [6.48, 2.746, 9.564], [3.847, 7.892, 7.798], [1.935, 9.347, 11.697], [3.892, 2.138, 5.774], [4.679, 3.568, 7.786], [0.535, 7.675, 8.132], [0.061, 2.708, 6.323], [8.021, 3.513, 11.646], [7.195, 4.681, 5.825], [7.486, 8.92, 6.412], [1.434, 8.998, 8.376], [0.747, 5.16, 5.312], [7.49, 6.245, 11.767], [3.81, 9.864, 5.952], [0.032, 7.004, 9.508], [5.604, 2.239, 12.048], [7.547, 0.871, 10.993], [0.469, 6.816, 15.795], [7.202, 4.192, 7.363], [10.064, 4.243, 5.974], [7.931, 8.688, 10.828], [3.594, 5.569, 10.878], [5.148, 2.332, 8.715], [7.341, 6.294, 5.764], [0.371, 0.977, 8.579], [2.039, 6.869, 15.633], [1.987, 10.393, 10.386], [2.702, 7.331, 5.44], [9.688, 4.899, 7.425], [8.979, 2.593, 8.399], [5.714, 4.137, 5.347], [1.971, 5.556, 10.726], [4.101, 4.17, 11.402], [8.341, 4.989, 9.617], [9.943, 1.676, 7.447], [6.032, 8.353, 12.553], [5.21, 1.019, 7.728], [3.494, 9.159, 12.044], [9.972, 0.527, 24.159], [9.922, 9.013, 20.329], [0.955, 6.38, 19.036], [1.223, 2.92, 22.143], [2.975, 4.337, 22.625], [1.222, 1.675, 23.731], [8.228, 6.919, 23.734], [6.305, 0.417, 18.908], [6.475, 4.338, 22.624], [8.302, 2.664, 20.049], [4.531, 3.786, 15.284], [6.687, 5.335, 18.896], [10.025, 1.391, 20.242], [2.738, 5.316, 18.795], [6.509, 4.115, 20.521], [8.234, 8.169, 22.152], [4.681, 9.674, 18.858], [1.224, 5.448, 22.344], [9.975, 9.584, 22.637], [1.226, 8.169, 22.151], [1.18, 2.679, 19.98], [6.356, 6.768, 20.431], [9.978, 8.216, 24.114], [2.974, 8.218, 24.107], [8.224, 1.672, 23.729], [2.972, 2.97, 24.1], [4.282, 10.024, 14.504], [4.477, 5.653, 15.384], [9.973, 2.968, 24.105], [4.723, 0.199, 22.341], [6.322, 7.763, 18.231], [6.234, 6.261, 14.421], [6.644, 9.407, 20.449], [6.345, 1.675, 20.405], [4.855, 8.125, 20.085], [1.338, 8.018, 20.01], [4.726, 5.452, 22.336], [4.576, 8.005, 16.026], [6.472, 2.969, 24.095], [2.921, 4.132, 20.511], [2.972, 9.586, 22.634], [10.023, 0.1, 18.638], [2.979, 5.775, 24.153], [3.416, -0.204, 16.721], [8.226, 0.196, 22.345], [1.26, 9.254, 18.451], [1.157, 1.254, 18.402], [9.977, 3.923, 20.439], [2.974, 0.529, 24.156], [3.269, 6.982, 19.838], [1.222, 0.197, 22.346], [4.721, 2.925, 22.141], [6.473, 9.586, 22.633], [8.517, 5.526, 15.357], [6.476, 5.775, 24.152], [1.472, 3.845, 18.355], [8.23, 2.92, 22.143], [8.226, 5.448, 22.341], [2.852, 0.095, 18.71], [4.714, 2.924, 19.948], [4.722, 1.675, 23.725], [4.727, 6.922, 23.731], [9.974, 5.774, 24.157], [9.975, 4.335, 22.629], [3.08, 1.638, 20.036], [1.226, 6.92, 23.736], [9.823, 1.158, 14.228], [6.477, 8.217, 24.105], [2.88, 9.392, 20.511], [4.725, 8.174, 22.149], [6.471, 0.529, 24.154], [8.084, 7.914, 20.052], [8.447, 8.907, 18.123], [6.372, 5.653, 16.736], [7.23, 6.208, 15.561], [3.739, 9.206, 15.643], [5.314, 1.587, 15.49], [9.676, 0.29, 16.505], [8.497, 6.335, 18.976], [9.924, 2.798, 16.178], [4.712, 4.596, 18.652], [10.238, 9.05, 14.604], [5.012, 1.765, 18.158], [7.739, 1.671, 15.521], [7.611, 7.761, 16.025], [2.894, 6.114, 16.86], [9.258, 1.567, 15.627], [2.819, 6.168, 14.406], [7.164, 8.607, 17.269], [7.932, 3.817, 18.432], [9.974, 4.969, 17.404], [2.284, 8.537, 15.407], [8.189, 1.062, 18.664], [0.442, 1.7, 12.079], [4.105, 6.669, 11.934], [1.213, 10.093, 12.922]]}, "run_times": ["melt and quench of 2 cells with the learned potential PET-MAD, 64 runs (168 atoms): 2,144 to 7,727 s each on 4 vCPUs (AMD EPYC, Intel Xeon).", "r²SCAN relaxation, 127 runs (168 atoms): 392 to 2,006 s each on 16 vCPUs (AMD EPYC, Intel Xeon).", "HSE06 single point, 4 runs (168 atoms): 931 to 1,715 s each on 16 vCPUs (AMD EPYC, Intel Xeon)."]}